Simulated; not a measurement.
{"formula": "K4Nb2S11", "space_group": "Pca2_1", "property": "relaxed structure and ground state", "method": {"name": "PBE", "program": "VASP 6.6.1", "in_general": "The crystal is relaxed with density functional theory in VASP, a plane-wave PAW code, using PBE, a GGA functional, with spin. DFT starts from a learned potential's guess (PET-MAD or PET-OMat) where that lies near the starting structure, and from the starting structure too where the guess goes far. A few collinear magnetic orders are tried wherever a moment survives, and the relaxation keeps the starting symmetry unless such an order lowers it. All this is at 0 K, for perfectly ordered crystals, without zero-point energy, spin–orbit coupling, a Hubbard U or long-range dispersion forces. VASP gives the energies, forces and stresses, and our own optimiser moves the atoms and the cell, with the stress corrected for the finite cutoff."}, "structure": {"cell": {"a": 13.53, "b": 7.57, "c": 18.417}, "sites": [["K", "4a", 0.0371, 0.2194, 0], ["K", "4a", 0.0921, 0.1861, 0.2947], ["K", "4a", 0.2156, 0.7908, 0.1474], ["K", "4a", 0.2254, 0.6696, 0.8943], ["Nb", "4a", 0.0548, 0.2592, 0.7401], ["Nb", "4a", 0.118, 0.1965, 0.5573], ["S", "4a", 0.018, 0.4644, 0.6385], ["S", "4a", 0.014, 0.0289, 0.647], ["S", "4a", 0.0436, 0.755, 1.0005], ["S", "4a", 0.0694, 0.3919, 0.4519], ["S", "4a", 0.0892, 0.7456, 0.3013], ["S", "4a", 0.0942, 0.5756, 0.7257], ["S", "4a", 0.152, 0.0173, 0.7943], ["S", "4a", 0.1711, 0.2578, 0.8476], ["S", "4a", 0.183, 0.9651, 0.4972], ["S", "4a", 0.2396, 0.3949, 0.0758], ["S", "4a", 0.235, 0.2211, 0.6619]], "relaxed_in": "PBE", "starting_structure": "a measured one from the Crystallography Open Database", "before_relaxation": {"space_group": "Pca2_1", "cell": {"a": 13.107, "b": 7.471, "c": 17.966}, "sites": [["K", "4a", 0.0452, 0.2098, 0], ["K", "4a", 0.0868, 0.179, 0.2975], ["K", "4a", 0.2196, 0.805, 0.1467], ["K", "4a", 0.2297, 0.6535, 0.8939], ["Nb", "4a", 0.0589, 0.259, 0.7413], ["Nb", "4a", 0.1165, 0.2082, 0.5527], ["S", "4a", 0.0139, 0.4718, 0.6401], ["S", "4a", 0.019, 0.0261, 0.6455], ["S", "4a", 0.0513, 0.7569, 0.9962], ["S", "4a", 0.0571, 0.4064, 0.4484], ["S", "4a", 0.084, 0.744, 0.3036], ["S", "4a", 0.0963, 0.5806, 0.7279], ["S", "4a", 0.1587, 0.0143, 0.7973], ["S", "4a", 0.179, 0.2597, 0.8488], ["S", "4a", 0.1853, 0.9848, 0.4884], ["S", "4a", 0.2408, 0.4174, 0.0695], ["S", "4a", 0.2427, 0.2385, 0.656]]}}, "values": {"volume_Å3_per_atom": 27.74, "density_g_per_cm3": 2.45, "formation_energy_eV_per_atom": -0.925, "band_gap_eV": 1.43, "least_direct_gap_eV": 1.43, "magnetic_order": "none"}, "measured": ["Measured at 293 K: a = 13.107 Å, b = 7.471 Å and c = 17.966 Å (European Journal of Solid State and Inorganic Chemistry 33, 527, 1996; COD 4030817). The relaxed volume is 7.2% larger. In the measured cell, the relaxed fractional coordinates put every atom within 0.21 Å of its measured place."], "notes_on_the_results": {"notes": ["Relaxed K₄Nb₂S₁₁: space group Pca2_1, 68 atoms in the primitive cell, 27.74 Å³ per atom, 2.45 g/cm³", "Neighbours: K1 has 7 S at 3.29 to 3.58 Å [2 more S at 4.05 to 4.06 Å]. K2 has 8 S at 3.30 to 3.69 Å [4 more S at 4.18 to 4.27 Å]. K3 has 9 S at 3.29 to 3.71 Å [1 more S at 4.08 Å]. K4 has 8 S at 3.09 to 3.94 Å [1 more S at 4.15 Å]. Nb1 and Nb2 have 7 S (6 at 2.25 to 2.53 and 1 at 2.85 to 2.86 Å) [distorted NbS₇ pentagonal bipyramid]. S1 and S11 have 1 S at 2.09 Å, 2 Nb (1 at 2.48 to 2.50 and 1 at 2.85 to 2.86 Å) and 2 K at 3.34 to 3.71 Å. S2 has 2 Nb at 2.51 Å (89° apart) and 3 K (1 at 3.37, 1 at 3.39 and 1 at 3.48 Å). S3, S4, S6 and S8 have 1 S at 2.08 to 2.09 Å, 1 Nb at 2.45 to 2.53 Å (S–S–Nb 63 to 67°) and 3 K at 3.21 to 3.65 Å. S5 and S9 have 1 Nb at 2.25 Å and 3 K at 3.09 to 3.36 Å. S7 has 1 S at 2.08 Å, 1 Nb at 2.46 Å (S–S–Nb 67°) and 4 K at 3.36 to 3.69 Å. S10 has 1 S at 2.09 Å, 1 Nb at 2.47 Å (S–S–Nb 66°) and 3 K (1 at 3.29, 1 at 3.35 and 1 at 3.94 Å). The shortest Nb–Nb distance is 3.51 Å and K–Nb 3.93 Å.", "Formation energy: −0.925 eV per atom, from bcc K (space group Im-3m), bcc Nb (space group Im-3m) and orthorhombic S₈ (space group Fddd).", "Magnetism: no moments survive from a start with parallel spins.", "Band gap (PBE): 1.43 eV, direct, at the zone-boundary point k = (0, 0.5, 0). The conduction bands are as low at a point near k = (0.33, 0.5, 0), to within 0.01 eV. Here k is in the reciprocal axes of the conventional cell."]}, "run_times": {"this_calculation": ["The learned potential PET-MAD, first guess at the structure, which DFT may not use (68 atoms): 13 s on 4 vCPUs (Intel Xeon).", "VASP, PBE single point, 2 runs (68 atoms): 12 min (4 k-points, spin-polarised, light settings) and 20 min (12 k-points) on 32 vCPUs (Intel Xeon).", "The learned potential PET-OMat, finite-difference Hessian to precondition DFT's relaxation (68 atoms): 17 s on 4 vCPUs (Intel Xeon).", "VASP, PBE relaxation (68 atoms, 4 k-points, 5 steps): 41 min on 32 vCPUs (Intel Xeon).", "VASP, PBE single point with band energies (68 atoms, 6 k-points, bands at 76 k-points): 2.1 h on 32 vCPUs (Intel Xeon).", "Together these used 108 vCPU-hours."]}}